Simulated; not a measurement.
{"formula": "PbTbCuSe3", "space_group": "Pnma", "property": "effective masses", "method": {"name": "r²SCAN without spin–orbit coupling or phonons, as the bare bands' conductivity masses, averaged over each edge's carriers at 300 K", "program": "Our DFT code and BoltzTraP2 26.3.1", "known_error": "Without spin–orbit coupling, masses in compounds of Tl, Pb, Bi, Po or At can be far off, and in our tests on two lead chalcogenides were about four times the measured ones or more."}, "notes": ["A carrier's mass is the harmonic mean over directions.", "The distance to the next band is the least at one k-point, among the states within 0.1 eV of the edge.", "Spin–orbit coupling on its heavy atoms can change the masses markedly.", "Real 4f levels, which are left out, can lie within the gap, and then take the place of a band edge.", "Coordinates of k are in the reciprocal axes of the conventional cell.", "The remaining notes are on the crystal's structure and ground state.", "Tb is calculated as trivalent, with its 4f electrons held in the core, so their moment and levels are left out. Its PAW file is pslibrary's, regenerated with an added f projector that was set by agreement with VASP.", "r²SCAN puts Cu's and Ag's filled d levels too high, so such a compound's gap is typically 0.6 to 1.1 eV too narrow, and can close.", "With spin–orbit coupling a gap in r²SCAN is usually too narrow, so it needn't be nearer the real one than the gap without.", "The ground state's values with spin–orbit coupling are our DFT code's without it, plus the changes that VASP finds in r²SCAN, since our DFT code can't add it with our PAW files that hold 4f electrons in the core."], "caution": "Some of these results are doubtful; see the notes after them.", "structure": {"cell": {"a": 10.653, "b": 4.06, "c": 13.563}, "sites": [["Pb", "4c", 0.2207, 0.25, 0.004], ["Tb", "4c", 0.4792, 0.25, 0.2422], ["Cu", "4c", 0.2648, 0.25, 0.7217], ["Se", "4c", 0.0914, 0.25, 0.606], ["Se", "4c", 0.2334, 0.25, 0.3294], ["Se", "4c", 0.4525, 0.25, 0.6155]], "relaxed_in": "r²SCAN", "starting_structure": "a calculated one from the Materials Project"}, "values": {"electron_mass_mₑ": 0.63, "electron_masses_by_direction_mₑ": {"along b": 0.46, "along c": 0.47, "along a": 2.1}, "electron_density_of_states_mass_mₑ": 2.6, "effective_density_of_conduction_states_at_300_K_per_cm3": 1e+20, "conduction_bottom_at": "zone-boundary point k = (0, 0.5, 0.5)", "distance_to_the_next_conduction_band_eV": 0.0, "hole_mass_mₑ": 1.0, "hole_masses_by_direction_mₑ": {"along b": 0.53, "along a": 1.8, "along c": 2.1}, "hole_density_of_states_mass_mₑ": 1.2, "effective_density_of_valence_states_at_300_K_per_cm3": 3.4e+19, "valence_top_at": "Γ", "distance_to_the_next_valence_band_eV": 0.0}, "ground_state": {"method": "r²SCAN", "program": "our DFT code", "energy_above_hull_meV_per_atom": 0, "magnetic_order_without_4f_moments": "none"}, "notes_on_the_results": {"notes": ["Two bands meet at the conduction bottom, to within 5 meV.", "A check of the slopes at some points suggests that the interpolation makes the holes about 8% too heavy.", "The remaining notes are on the crystal's structure and ground state.", "The ground state's band edges weren't searched for again with spin–orbit coupling, so its gap with that may be too wide."]}, "run_times": {"this_property": ["Our DFT code, r²SCAN single point with band energies, 6 runs (24 atoms, 20 k-points): from 19 s (bands at 27 k-points) to 2.0 min (bands at 320 k-points) on 16 vCPUs (AMD EPYC), summing to 6.7 min.", "Our DFT code, r²SCAN single point with band energies (24 atoms, 20 k-points, bands at 1 k-point): 26 s on 4 vCPUs (AMD EPYC).", "BoltzTraP2, band interpolation and Boltzmann transport (24 atoms, 12 bands, 643 irreducible k-points): 13 s on 4 vCPUs (AMD EPYC).", "Together these used 1.8 vCPU-hours."]}}